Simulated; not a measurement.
{"series": "Ions by the loss of O from SeOFₙ, in the gas", "what_changes": "the number of F ligands, n", "about": "These values are gathered from the members' own records, and the series may have further members that aren't given here. A pair of members is compared in the methods that have both. The methods disagree on it if two put it in opposite orders, each by more than any stated margin, and it's otherwise too close to tell if one is within that margin. Signs are counted likewise. A percentage is null where the mean size is within the margin. Agreement between methods doesn't show that they're right.", "quantities": [{"quantity": "the threshold at 0 K of dissociative attachment, with the electron on what is lost, in eV", "methods_and_checks": ["A threshold is the least energy that an electron has to bring for the parts at rest, with no barrier or resonance calculated, and a negative one means that the step gives out energy. Single points in PySCF, in a triple-zeta basis with diffuse functions (quadruple zeta for CCSD(T)), on ωB97X-D3(BJ) structures, with a shared spin–orbit shift and, unless the value is vertical, zero-point energy. A member may never have been made. Each ion has the lowest form that any start reached. Other isomers weren't searched for, and may lie lower. Thresholds of attachment aren't checked against measurements."], "members": [{"member": "e⁻ + SeO → Se + O⁻", "ωB97M-V": 2.81, "PBE0-D3(BJ)": 3.02, "r²SCAN-D4": 3.17, "B2GP-PLYP-D3(BJ)": 2.97, "CCSD(T)": 2.9}, {"member": "e⁻ + SeOF → SeF + O⁻", "ωB97M-V": 2.79, "PBE0-D3(BJ)": 2.98, "r²SCAN-D4": 3.13, "B2GP-PLYP-D3(BJ)": 2.92, "CCSD(T)": 2.94}, {"member": "e⁻ + SeOF2 → SeF2 + O⁻", "ωB97M-V": 2.93, "PBE0-D3(BJ)": 3.1, "r²SCAN-D4": 3.27, "B2GP-PLYP-D3(BJ)": 3.11, "CCSD(T)": 3.15}, {"member": "e⁻ + SeOF3 → SeF3 + O⁻", "ωB97M-V": 1.11, "PBE0-D3(BJ)": 1.29, "r²SCAN-D4": 1.42, "B2GP-PLYP-D3(BJ)": 1.19, "CCSD(T)": 1.31}, {"member": "e⁻ + SeOF4 → SeF4 + O⁻", "ωB97M-V": 0.27, "PBE0-D3(BJ)": 0.42, "r²SCAN-D4": 0.5, "B2GP-PLYP-D3(BJ)": 0.4, "CCSD(T)": 0.6}], "agreement": {"margin": 0.05, "all methods": {"on_each_member's_sign": {"agree": 5, "disagree": 0}, "on_each_pair's_order": {"agree": 9, "disagree": 0, "too_close_to_tell": 1}}, "PBE0-D3(BJ) against ωB97M-V": {"on_each_member's_sign": {"agree": 5, "disagree": 0}, "on_each_pair's_order": {"agree": 9, "disagree": 0, "too_close_to_tell": 1}, "mean_difference": 0.18, "mean_absolute_difference_as_percent_of_the_mean_size": 9.1, "mean_absolute_difference_in_changes_between_members_as_percent_of_their_mean_size": 2.0}, "r²SCAN-D4 against ωB97M-V": {"on_each_member's_sign": {"agree": 5, "disagree": 0}, "on_each_pair's_order": {"agree": 9, "disagree": 0, "too_close_to_tell": 1}, "mean_difference": 0.316, "mean_absolute_difference_as_percent_of_the_mean_size": 15.9, "mean_absolute_difference_in_changes_between_members_as_percent_of_their_mean_size": 4.1}, "B2GP-PLYP-D3(BJ) against ωB97M-V": {"on_each_member's_sign": {"agree": 5, "disagree": 0}, "on_each_pair's_order": {"agree": 9, "disagree": 0, "too_close_to_tell": 1}, "mean_difference": 0.136, "mean_absolute_difference_as_percent_of_the_mean_size": 6.9, "mean_absolute_difference_in_changes_between_members_as_percent_of_their_mean_size": 3.3}, "CCSD(T) against ωB97M-V": {"on_each_member's_sign": {"agree": 5, "disagree": 0}, "on_each_pair's_order": {"agree": 9, "disagree": 0, "too_close_to_tell": 1}, "mean_difference": 0.198, "mean_absolute_difference_as_percent_of_the_mean_size": 10.0, "mean_absolute_difference_in_changes_between_members_as_percent_of_their_mean_size": 7.8}}}, {"quantity": "the threshold at 0 K of dissociative ionisation, in eV", "methods_and_checks": ["A threshold is the least energy that an electron has to bring for the parts at rest, with no barrier or resonance calculated, and a negative one means that the step gives out energy. Single points in PySCF, in a triple-zeta basis with diffuse functions (quadruple zeta for CCSD(T)), on ωB97X-D3(BJ) structures, with a shared spin–orbit shift and, unless the value is vertical, zero-point energy. A member may never have been made. Each ion has the lowest form that any start reached. Other isomers weren't searched for, and may lie lower. The check that follows covers only the members that are marked as within it. On 16 measured thresholds of dissociative ionisation (of halomethanes, three hydrides and three carbonyls), ωB97M-V is off by a mean of 0.25 eV (2.1%), which passes the limit of 3% that was set beforehand, as do its trends."], "members": [{"member": "e⁻ + SeO → Se⁺ + O + 2 e⁻", "ωB97M-V": 13.99, "PBE0-D3(BJ)": 14.11, "r²SCAN-D4": 14.44, "B2GP-PLYP-D3(BJ)": 13.97, "CCSD(T)": 13.88}, {"member": "e⁻ + SeOF → SeF⁺ + O + 2 e⁻", "ωB97M-V": 14.06, "PBE0-D3(BJ)": 14.12, "r²SCAN-D4": 14.35, "B2GP-PLYP-D3(BJ)": 14.04, "CCSD(T)": 14.11}, {"member": "e⁻ + SeOF2 → SeF2⁺ + O + 2 e⁻", "ωB97M-V": 14.23, "PBE0-D3(BJ)": 14.24, "r²SCAN-D4": 14.44, "B2GP-PLYP-D3(BJ)": 14.29, "CCSD(T)": 14.41}, {"member": "e⁻ + SeOF3 → SeF3⁺ + O + 2 e⁻", "ωB97M-V": 11.36, "PBE0-D3(BJ)": 11.52, "r²SCAN-D4": 11.8, "B2GP-PLYP-D3(BJ)": 11.37, "CCSD(T)": 11.35}, {"member": "e⁻ + SeOF4 → SeF4⁺ + O + 2 e⁻", "ωB97M-V": 14.13, "PBE0-D3(BJ)": 14.04, "r²SCAN-D4": 14.14, "B2GP-PLYP-D3(BJ)": 14.23, "CCSD(T)": 14.45}], "agreement": {"margin": 0.05, "all methods": {"on_each_member's_sign": {"agree": 5, "disagree": 0}, "on_each_pair's_order": {"agree": 5, "disagree": 3, "too_close_to_tell": 2}}, "PBE0-D3(BJ) against ωB97M-V": {"on_each_member's_sign": {"agree": 5, "disagree": 0}, "on_each_pair's_order": {"agree": 7, "disagree": 2, "too_close_to_tell": 1}, "mean_difference": 0.052, "mean_absolute_difference_as_percent_of_the_mean_size": 0.6, "mean_absolute_difference_in_changes_between_members_as_percent_of_their_mean_size": 10.4}, "r²SCAN-D4 against ωB97M-V": {"on_each_member's_sign": {"agree": 5, "disagree": 0}, "on_each_pair's_order": {"agree": 6, "disagree": 3, "too_close_to_tell": 1}, "mean_difference": 0.28, "mean_absolute_difference_as_percent_of_the_mean_size": 2.1, "mean_absolute_difference_in_changes_between_members_as_percent_of_their_mean_size": 18.9}, "B2GP-PLYP-D3(BJ) against ωB97M-V": {"on_each_member's_sign": {"agree": 5, "disagree": 0}, "on_each_pair's_order": {"agree": 10, "disagree": 0}, "mean_difference": 0.026, "mean_absolute_difference_as_percent_of_the_mean_size": 0.3, "mean_absolute_difference_in_changes_between_members_as_percent_of_their_mean_size": 5.4}, "CCSD(T) against ωB97M-V": {"on_each_member's_sign": {"agree": 5, "disagree": 0}, "on_each_pair's_order": {"agree": 9, "disagree": 0, "too_close_to_tell": 1}, "mean_difference": 0.086, "mean_absolute_difference_as_percent_of_the_mean_size": 1.0, "mean_absolute_difference_in_changes_between_members_as_percent_of_their_mean_size": 17.9}}}, {"quantity": "the threshold at 0 K of dissociative attachment, with the electron on what remains, in eV", "methods_and_checks": ["A threshold is the least energy that an electron has to bring for the parts at rest, with no barrier or resonance calculated, and a negative one means that the step gives out energy. Single points in PySCF, in a triple-zeta basis with diffuse functions (quadruple zeta for CCSD(T)), on ωB97X-D3(BJ) structures, with a shared spin–orbit shift and, unless the value is vertical, zero-point energy. A member may never have been made. Each ion has the lowest form that any start reached. Other isomers weren't searched for, and may lie lower. Thresholds of attachment aren't checked against measurements."], "members": [{"member": "e⁻ + SeO → Se⁻ + O", "ωB97M-V": 2.29, "PBE0-D3(BJ)": 2.39, "r²SCAN-D4": 2.6, "B2GP-PLYP-D3(BJ)": 2.41, "CCSD(T)": 2.33}, {"member": "e⁻ + SeOF → SeF⁻ + O", "ωB97M-V": 2.05, "PBE0-D3(BJ)": 2.18, "r²SCAN-D4": 2.44, "B2GP-PLYP-D3(BJ)": 2.11, "CCSD(T)": 2.1}, {"member": "e⁻ + SeOF2 → SeF2⁻ + O", "ωB97M-V": 2.31, "PBE0-D3(BJ)": 2.31, "r²SCAN-D4": 2.53, "B2GP-PLYP-D3(BJ)": 2.33, "CCSD(T)": 2.52}, {"member": "e⁻ + SeOF3 → SeF3⁻ + O", "ωB97M-V": -0.6, "PBE0-D3(BJ)": -0.39, "r²SCAN-D4": -0.05, "B2GP-PLYP-D3(BJ)": -0.61, "CCSD(T)": -0.52}, {"member": "e⁻ + SeOF4 → SeF4⁻ + O", "note": "ωB97M-V is 0.42 eV from CCSD(T) for this value, so the main value is unsure.", "ωB97M-V": -0.53, "PBE0-D3(BJ)": -0.57, "r²SCAN-D4": -0.43, "B2GP-PLYP-D3(BJ)": -0.57, "CCSD(T)": -0.11}], "agreement": {"margin": 0.05, "all methods": {"on_each_member's_sign": {"agree": 4, "disagree": 0, "too_close_to_tell": 1}, "on_each_pair's_order": {"agree": 8, "disagree": 2}}, "PBE0-D3(BJ) against ωB97M-V": {"on_each_member's_sign": {"agree": 5, "disagree": 0}, "on_each_pair's_order": {"agree": 8, "disagree": 1, "too_close_to_tell": 1}, "mean_difference": 0.08, "mean_absolute_difference_as_percent_of_the_mean_size": 6.2, "mean_absolute_difference_in_changes_between_members_as_percent_of_their_mean_size": 7.3}, "r²SCAN-D4 against ωB97M-V": {"on_each_member's_sign": {"agree": 4, "disagree": 0, "too_close_to_tell": 1}, "on_each_pair's_order": {"agree": 8, "disagree": 1, "too_close_to_tell": 1}, "mean_difference": 0.314, "mean_absolute_difference_as_percent_of_the_mean_size": 20.2, "mean_absolute_difference_in_changes_between_members_as_percent_of_their_mean_size": 12.4}, "B2GP-PLYP-D3(BJ) against ωB97M-V": {"on_each_member's_sign": {"agree": 5, "disagree": 0}, "on_each_pair's_order": {"agree": 8, "disagree": 0, "too_close_to_tell": 2}, "mean_difference": 0.03, "mean_absolute_difference_as_percent_of_the_mean_size": 3.2, "mean_absolute_difference_in_changes_between_members_as_percent_of_their_mean_size": 4.5}, "CCSD(T) against ωB97M-V": {"on_each_member's_sign": {"agree": 5, "disagree": 0}, "on_each_pair's_order": {"agree": 9, "disagree": 0, "too_close_to_tell": 1}, "mean_difference": 0.16, "mean_absolute_difference_as_percent_of_the_mean_size": 10.3, "mean_absolute_difference_in_changes_between_members_as_percent_of_their_mean_size": 10.6}}}]}